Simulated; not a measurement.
{"formula": "ZrZnInGa", "space_group": "Pmmm", "property": "plasma frequency and Fermi velocity", "method": {"name": "r²SCAN", "program": "The DFT code and BoltzTraP2 26.3.1", "known_error": "In our tests on 28 metals, its plasma frequencies missed the measured ones by 13% in the median and were mostly too high, most of all in the magnets Fe and FeSn, at 1.7 and 2.6 times the measured."}, "notes": ["BoltzTraP2 interpolated the bands from 432 irreducible k-points. The sums over the Fermi surface are at 300 K, without spin–orbit coupling. The plasma frequency is Drude's, unscreened. All electrons are taken to have one mean free path λ, which isn't calculated. Correlations that make electrons heavier are left out."], "values": {"plasma_frequency_eV": 5.72, "rms_fermi_velocity_1e5_m_per_s": 9.49, "resistivity_times_mean_free_path_1e-16_ohm_m2": 15.0, "lowest_plasma_frequency_eV": 5.52, "highest_plasma_frequency_eV": 5.95, "resistivity_times_mean_free_path_along_best_axis_1e-16_ohm_m2": 13.9, "resistivity_times_mean_free_path_along_worst_axis_1e-16_ohm_m2": 15.8}, "structure": {"cell": {"a": 4.099, "b": 4.158, "c": 4.287}, "sites": [["Zr", "1a", 0, 0, 0], ["Zn", "1d", 0.5, 0, 0.5], ["In", "1g", 0, 0.5, 0.5], ["Ga", "1f", 0.5, 0.5, 0]], "relaxed_in": "r²SCAN", "starting_structure": "a calculated one from the Alexandria database"}, "ground_state": {"method": "r²SCAN", "program": "dft", "energy_above_hull_meV_per_atom": 38, "magnetic_order": "none"}, "notes_on_the_results": {"notes": ["The plasma frequency is 5.95 eV along a, 5.68 along b and 5.52 along c, with a root mean square of 5.72. On their own k-mesh, these sums have 0.25 states per eV and atom at the Fermi level.", "The resistivity times λ is 13.9 × 10⁻¹⁶ Ω m² along a, 15.4 along b and 15.8 along c, with a harmonic mean of 15.0."]}, "run_times": {"this_property": ["r²SCAN single point with band energies, 3 runs (4 atoms, 588 k-points): from 12 s (bands at 189 k-points) to 18 s (bands at 320 k-points) on 4 vCPUs, summing to 44 s.", "BoltzTraP2, band interpolation and Boltzmann transport, 2 runs (4 atoms, 2 bands): 6 s (189 irreducible k-points) and 8 s (432 irreducible k-points) on 4 vCPUs (AMD EPYC).", "Together these used 3.9 vCPU-minutes."]}}